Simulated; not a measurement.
{"formula": "Rb2ClF6", "space_group": "I4/mmm", "property": "a calculation that gave no result", "of": {"calculation": "a fit to the energies of spin orders", "settings": {"transition": "Néel"}}, "method": {"name": "a fit to the energies of spin orders, for the crystal as relaxed in r²SCAN", "program": "The DFT code for the ground state"}, "notes": ["The remaining notes are on the crystal's structure and ground state.", "r²SCAN can choose the wrong magnetic order, or give one to a crystal that really has none."], "caution": "The crystal's structure or ground state is in some doubt; see the notes after the results.", "structure": {"cell": {"a": 5.73, "c": 9.629}, "sites": [["Rb", "4d", 0, 0.5, 0.25], ["Cl", "2a", 0, 0, 0], ["F", "4e", 0, 0, 0.242], ["F", "8h", 0.2212, 0.2212, 0]], "relaxed_in": "r²SCAN", "starting_structure": "a calculated one from the Alexandria database"}, "ground_state": {"method": "r²SCAN", "program": "dft", "energy_above_hull_meV_per_atom": 32, "magnetic_order": "antiferromagnetic", "kind_of_order_is_decided_in_this_method": false}, "notes_on_the_results": {"notes": ["The calculation in r²SCAN gave no ordering temperature. The couplings were to be fitted to the energies of collinear orders. 14 runs were made, in cells of up to 18 atoms, of which 7 are left out, for moments that changed their sizes or directions. The k-meshes have 30 to 75 points. That leaves too few to fix the couplings, so there are no values. Spins that turn over or change size with their order don't follow a Heisenberg model.", "The remaining notes are on the crystal's structure and ground state.", "The magnetic order is undecided, since the lowest states are too close to rank with confidence.", "The gap depends on the order: in r²SCAN and on the same k-points, another state, with a net moment of 1.0 μB per formula unit, has a gap that is 0.19 eV narrower.", "Where a spin is spread over several atoms, as here, the gap in r²SCAN was typically about half of HSE06's in our tests."]}, "run_times": {"this_calculation": ["r²SCAN single point, 14 runs (spin-polarised): from 11 s (9 atoms, 75 k-points) to 41 s (18 atoms, 32 k-points) on 4 vCPUs (Intel Xeon), summing to 6.1 min."]}}